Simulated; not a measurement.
{"formula": "RuOBr2", "space_group": "Immm", "property": "band gap and magnetic moments under pressure", "method": {"name": "r²SCAN+rVV10, from cells of slightly less and more volume with the shape and atoms relaxed, at 0 K", "program": "dft", "known_error": "In our tests of r²SCAN on nine mostly stiff crystals without moments, the gap's dE/d ln V was on average 1.0 eV from the measured one and its dE/dP 7 meV per GPa, though a soft crystal's error per GPa can be many times that, and those tests say nothing of a magnet's slopes."}, "notes": ["Its molecules, chains or layers are only weakly bound to one another, so the modulus, and any slope per GPa, is rough.", "The remaining notes are on the crystal's structure and ground state.", "Without a U, the gap in r²SCAN+rVV10 of a compound with moments on an open d shell can be several times too narrow.", "r²SCAN+rVV10 can choose the wrong magnetic order, or give one to a crystal that really has none."], "caution": "Some of these results are doubtful; see the notes after them.", "values": {"gap_slope_with_pressure_meV_per_GPa": -45.7, "gap_slope_with_log_volume_eV": 1.36, "least_direct_gap_slope_with_log_volume_eV": 0.52, "log_moment_slope_with_log_volume": 0.36, "hydrostatic_bulk_modulus_GPa": 29.6}, "structure": {"cell": {"a": 3.679, "b": 3.714, "c": 12.091}, "sites": [["Ru", "2a", 0, 0, 0], ["O", "2b", 0, 0.5, 0.5], ["Br", "4j", 0.5, 0, 0.3575]], "relaxed_in": "r²SCAN+rVV10", "starting_structure": "a calculated one from the Open Quantum Materials Database"}, "ground_state": {"method": "r²SCAN+rVV10", "program": "dft", "energy_above_hull_meV_per_atom": 0, "band_gap_eV": 0.75, "magnetic_order": "antiferromagnetic"}, "notes_on_the_results": {"notes": ["With 2% less and more volume (steps of 0.02 in ln V), and the shape and atoms relaxed, in the same magnetic order, the pressure changes by +0.66 and −0.53 GPa, which is a bulk modulus of 29.6 GPa. Each 1% of volume changes a by 0.05%, b by 0.04% and c by 0.91%.", "The r²SCAN+rVV10 gap changes by −28 meV when squeezed and by +26 meV when stretched, so dE/d ln V is 1.36 eV and dE/dP is −45.7 meV per GPa.", "The least direct gap changes by −10 meV when squeezed and by +10 meV when stretched, so its dE/d ln V is 0.52 eV and its dE/dP is −17.4 meV per GPa.", "The integral of the spin density's size, which is 0.25 μB per atom, changes by −0.73% when squeezed and by +0.72% when stretched, so d ln m/d ln V is 0.36.", "A slope of under 1 eV in the volume is within the method's error, so even its sign is unsure.", "The remaining notes are on the crystal's structure and ground state.", "The ground state leaves out spin–orbit coupling, which is strong on Ru, and can change or remove the moments, and with them the order and any gap."]}, "run_times": {"this_property": ["r²SCAN+rVV10 relaxation in a fixed cell, 7 runs (8 atoms, 225 k-points, spin-polarised): from 5 s (1 step) to 17 s (3 steps) on 16 vCPUs, summing to 64 s.", "r²SCAN+rVV10 single point with band energies, 3 runs (8 atoms, 225 k-points, spin-polarised): from 6 s (bands at 66 k-points) to 9 s (bands at 64 k-points) on 16 vCPUs, summing to 24 s.", "Together these used 23 vCPU-minutes."]}}